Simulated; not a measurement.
{"formula": "ZrTi7N8", "space_group": "Fm-3m", "property": "orbital make-up of the electronic states", "method": {"name": "r²SCAN, with Löwdin's projections of the states", "program": "our DFT code", "known_error": "In our tests on 61 crystals, our DFT code and VASP agreed within 0.05 eV on a centre and 1 point on a share nine times in ten, but another choice of orbitals often changes a share by 10 to 60% of itself, and typically moves a centre by 0.1 eV, or by 0.3 for an early metal's d and 0.7 for a metal's p."}, "notes": ["Our DFT code projects the states on free atoms' orbitals, made orthogonal by Löwdin's method, and our own script averages over energy, so counts and shares are approximate.", "A shell's centre is the mean energy of the middle 80% of its filled states, over all its element's atoms, and its marks are the means around their 10% and 90% points. Its count includes its share of the bonds, so a formally empty shell has one too.", "What a shell has below the lowest energy that is counted, as in the 2s bands of N, O and F, is left out, so its count can be short.", "Energies are from the Fermi level, and states are counted down to −12 eV. A shell may have gaps between its marks, so its centre is a mean and needn't be a level. Weight in a distant band can pull a mark far out, and the centre too.", "Densities of states are of both spins, and are converged to about 5%, except beside narrow peaks and in dips. Those at the Fermi level are averaged over about 0.1 eV, so beside a steep edge they take in its tail.", "The rest of the states lies in shells that aren't named, such as most elements' outer s, or in no orbital, as between the atoms. Most metals' empty p shells aren't projected on, so their neighbours' counts and shares take in part of that weight."], "structure": {"cell": {"a": 8.569}, "sites": [["Zr", "4a", 0, 0, 0], ["Ti", "4b", 0.5, 0.5, 0.5], ["Ti", "24d", 0, 0.25, 0.25], ["N", "8c", 0.25, 0.25, 0.25], ["N", "24e", 0.2561, 0, 0]], "relaxed_in": "r²SCAN", "starting_structure": "an ordered model of a disordered alloy, made by putting other elements into a structure from the Materials Project or the Crystallography Open Database and relaxing it with the learned potential PET-OMat"}, "values": {"filled_shells": {"Zr 4d": {"electrons_per_atom": 2.4, "centre_eV": -4.91, "lower_mark_eV": -7.3, "upper_mark_eV": -0.8}, "Ti 3d": {"electrons_per_atom": 2.5, "centre_eV": -3.96, "lower_mark_eV": -6.7, "upper_mark_eV": -0.4}, "N 2p": {"electrons_per_atom": 4.2, "centre_eV": -5.48, "lower_mark_eV": -7.1, "upper_mark_eV": -3.7}}, "states_at_the_fermi_level_per_eV_per_atom": 0.43, "mean_states_per_eV_per_atom_in_ranges_from_the_fermi_level": {"−1.5 to 0 eV": 0.27, "−0.3 to 0 eV": 0.38, "0 to 0.3 eV": 0.45, "0 to 1.5 eV": 0.67}, "shares_at_the_fermi_level_percent": {"Ti 3d": 80, "N 2p": 13, "Zr 4d": 5, "the rest": 2}, "states_at_the_fermi_level_per_eV_per_atom_of_its_element": {"Zr 4d": 0.35, "Ti 3d": 0.79, "N 2p": 0.11}}, "ground_state": {"method": "r²SCAN", "program": "our DFT code", "energy_above_hull_meV_per_atom": 33, "magnetic_order": "none"}, "notes_on_the_results": {"notes": ["Within 1.5 eV of the Fermi level the density of states, per eV and atom and averaged over about 0.1 eV, is highest (1.14) at the upper end of that range. Within 1.5 eV of the Fermi level it is lowest (0.14) at the lower end of that range."]}, "run_times": {"this_property": ["Our DFT code, r²SCAN single point with density of states (16 atoms, 7×7×7 k-mesh, 13×13×13 k-mesh for the density of states): 7 s on 16 vCPUs (AMD EPYC)."]}}